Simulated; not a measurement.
{"formula": "Sr2IrPdAl4", "space_group": "Amm2", "property": "relaxed structure and formation energy", "method": {"name": "r²SCAN", "program": "dft", "known_error": "On alloys and other crystals with few anions or none in our tests, it missed measured formation enthalpies by 0.05 eV per atom and volumes by 1.5% on average. Its competing phases and elements may have used one too. Put on one zero, their energies agreed within 0.13 meV per atom in nine of ten, but about one magnetic run in fifty ended in another state."}, "notes": ["A learned potential took the relaxation's first steps, and DFT finished it. No distortion of lower symmetry was looked for, except any that an order of spins or orbitals brings, so the crystal may be unstable against one.", "The values with spin–orbit coupling rest on a further run, with no atom moved. All the others leave it out.", "The hull is built from a list of measured and predicted phases of these elements, in the same method. Most of those were relaxed by a learned potential and then loosely by DFT, which in a few left the potential's cell as it was.", "In our tests the cohesive energies of 22 transition metals missed by 0.4 eV per atom on average, and a compound carries its elements' errors in proportion.", "The states at the Fermi level are averaged over about 0.1 eV.", "A label such as Sr1 counts that element's sites, in the structure's order.", "The formation energy is relative to fcc Sr (ferromagnetic in r²SCAN, unlike the real metal; the moments lower that metal by about 8 meV per Sr atom), fcc Ir, fcc Pd (ferromagnetic in r²SCAN, unlike the real metal; the moments lower that metal by about 10 meV per Pd atom) and fcc Al.", "Our list of phases has no other structure of this formula, so none was compared."], "structure": {"cell": {"a": 7.356, "b": 4.241, "c": 11.462}, "sites": [["Sr", "2a", 0, 0, 0], ["Sr", "2b", 0.5, 0, 0.0955], ["Ir", "2a", 0, 0, 0.2666], ["Pd", "2b", 0.5, 0, 0.8283], ["Al", "4c", 0.1841, 0, 0.732], ["Al", "4c", 0.3076, 0, 0.3641]], "relaxed_in": "r²SCAN", "before_relaxation": {"source": "a calculated one from the Open Quantum Materials Database", "space_group": "Amm2", "cell": {"a": 7.388, "b": 4.244, "c": 11.344}, "sites": [["Sr", "2a", 0, 0, 0], ["Sr", "2b", 0.5, 0, 0.0995], ["Ir", "2a", 0, 0, 0.2693], ["Pd", "2b", 0.5, 0, 0.8296], ["Al", "4c", 0.1849, 0, 0.7288], ["Al", "4c", 0.3064, 0, 0.3714]]}}, "values": {"formation_energy_eV_per_atom": -0.692, "energy_above_hull_meV_per_atom": 1, "cohesive_energy_eV_per_atom": 4.34, "band_gap_eV": 0.0, "states_at_fermi_level_per_eV_per_atom": 0.45, "unenhanced_sommerfeld_coefficient_mJ_per_K2_per_mol_of_atoms": 1.07, "density_g_per_cm3": 5.4, "volume_Å3_per_atom": 22.35, "magnetic_order": "none", "formation_energy_with_spin_orbit_eV_per_atom": -0.686, "band_gap_with_spin_orbit_eV": 0.0, "states_at_fermi_level_with_spin_orbit_per_eV_per_atom": 0.45, "dimensions_of_bonding": 3, "is_polar": true, "nearest_neighbours_Å": {"Ir–Al": 2.52, "Pd–Al": 2.57, "Sr–Ir": 3.06, "Sr–Pd": 3.06}, "neighbours": {"Sr1": "3 Ir (1 at 3.06 and 2 at 3.41 Å), 10 Al (2 at 3.36, 4 at 3.47 and 4 at 3.66 Å) and 2 Sr at 3.84 Å", "Sr2": "3 Pd (1 at 3.06 and 2 at 3.41 Å), 10 Al (2 at 3.39, 4 at 3.51 and 4 at 3.68 Å) and 2 Sr at 3.84 Å", "Ir": "6 Al (2 at 2.52 and 4 at 2.55 Å) and 3 Sr (1 at 3.06 and 2 at 3.41 Å)", "Pd": "6 Al (2 at 2.57 and 4 at 2.58 Å) and 3 Sr (1 at 3.06 and 2 at 3.41 Å)", "Al1": "2 Ir at 2.55 Å, 1 Pd at 2.57 Å, 3 Al (1 at 2.71 and 2 at 2.76 Å) and 5 Sr (1 at 3.36, 2 at 3.51 and 2 at 3.66 Å)", "Al2": "1 Ir at 2.52 Å, 2 Pd at 2.58 Å, 3 Al (2 at 2.76 and 1 at 2.83 Å) and 5 Sr (1 at 3.39, 2 at 3.47 and 2 at 3.68 Å)"}, "lowest_mixture_of_other_formulas": [{"formula": "SrIrAl2", "space_group": "Cmcm", "share_of_atoms": 0.5, "formation_energy_eV_per_atom": -0.721, "structure_is_by_analogy": true}, {"formula": "SrPdAl2", "space_group": "Cmcm", "share_of_atoms": 0.5, "formation_energy_eV_per_atom": -0.665, "structure_is_by_analogy": true}], "energy_above_that_mixture_meV_per_atom": 1}, "notes_on_the_results": {"notes": ["No moments survive from a start with parallel spins."]}, "run_times": {"relaxation_and_ground_state": ["The learned potential PET-MAD, first guess at the structure, which DFT may not use (8 atoms): 25 s on 4 vCPUs (AMD EPYC).", "r²SCAN single point, 4 runs (8 atoms): from 15 s (192 k-points, light settings) to 29 s (540 k-points) on 4 vCPUs (AMD EPYC), summing to 86 s.", "r²SCAN relaxation (8 atoms, 240 k-points, 6 steps): 17 s on 16 vCPUs (AMD EPYC).", "r²SCAN single point with band energies (8 atoms, 240 k-points, bands at 244 k-points): 18 s on 16 vCPUs (AMD EPYC).", "r²SCAN single point with density of states (8 atoms, 108 k-points, 864-point k-mesh for the density of states): 35 s on 4 vCPUs (AMD EPYC).", "r²SCAN+SOC single point with density of states (8 atoms, 108 k-points, 864-point k-mesh for the density of states): 28 s on 16 vCPUs (AMD EPYC).", "Together these used 27 vCPU-minutes."]}}